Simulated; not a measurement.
{"formula": "Sn(SeO3)2", "space_group": "P2_1/c", "property": "point defect", "of": {"defect": "interstitial Li"}, "method": {"name": "r²SCAN supercell at one k-point, searched from several starting structures in PBEsol, corrected for its size, and set against HSE06's band edges", "program": "VASP 6.6.1, with our DFT code for the band edges and the permittivity, and pydefect 0.10.1 for the correction", "known_error": "This sort of defect wasn't checked systematically, but donors' levels deeper than 0.1 eV were 0.4 eV from measured ones on average, and anion vacancies' 0.6 eV; formation energies were 0.5 eV off for Schottky and Frenkel pairs, nearly all in halides, and a like calculation of neutral oxygen vacancies was 0.8 eV off."}, "notes": ["Charges from +1 to −1 were calculated, in a supercell of 54 atoms whose images lie 9.6 Å apart. There, at one mean-value k-point, away from Γ, VASP relaxed seven defect structures with PBEsol, and then, with r²SCAN, the best at each charge that the defect held. A relaxation stops, often at its first step in the second functional, once it is predicted to gain under 4 meV more in the first or 8 meV in the second, and that gain is counted. One that runs out of steps may have up to 50 meV left. The size correction (after Kumagai and Oba) uses a static permittivity of 5.3 to 12.5 by axis.", "Only its likeliest places were calculated, so a lower one may have been missed. Only the nearest neighbours are listed, so longer bonds may be left out.", "The remaining notes are on the crystal's structure and ground state.", "The gap in r²SCAN is typically 20 to 30% too narrow, by our tests."], "caution": "Some of these results are doubtful; see the notes after them.", "structure": {"cell": {"a": 4.811, "b": 8.594, "c": 7.036, "beta": 111.43}, "sites": [["Sn", "2a", 0, 0, 0], ["Se", "4e", 0.3616, 0.1509, 0.6883], ["O", "4e", 0.0827, 0.0646, 0.7433], ["O", "4e", 0.2782, 0.1567, 0.1984], ["O", "4e", 0.3493, 0.6538, 0.5794]], "relaxed_in": "r²SCAN", "starting_structure": "a calculated one from the Materials Project"}, "values": {"stable_charges": null, "transition_levels": null, "formation_energy_with_fermi_level_at_valence_band_top_eV": null, "formation_energy_with_fermi_level_in_mid_gap_eV": null}, "ground_state": {"method": "r²SCAN", "program": "our DFT code", "energy_above_hull_meV_per_atom": 0, "magnetic_order": "none"}, "notes_on_the_results": {"notes": ["The band edges are HSE06's, by our DFT code, 5.0 eV apart. Aligned by the mean electrostatic potential, HSE06's valence-band top lies 0.61 eV below r²SCAN's, and its conduction-band bottom 0.33 eV above r²SCAN's, whose gap is 4.01 eV with the supercell's settings. These values leave out spin–orbit coupling, which hardly changes the ground state's gap. Unless it is said below, a deep level stays put while those edges move, so its depth changes by that edge's shift.", "The defect's levels aren't settled, since at a charge of −1 the whole cell rearranged. Started from the same rearrangement, the perfect supercell gains nothing that matters in PBEsol, so the rearrangement is the defect's own, and reaches too far for this cell.", "The study goes on without counting those runs of the defect, so none of the numbers below is settled. As the Fermi level rises through the gap, the defect's charge goes from +1 to 0, then −1. (+1/0) lies 3.54 eV above the valence-band top and 1.41 eV below the conduction-band bottom: its electron traps itself on and around one Se (one with 3 O neighbours). That comes from the closed shell's own orbital, counted from the band edge, which avoids the self-interaction that spreads such a carrier. This level moves with that edge, so HSE06's shift is no part of its depth. (0/−1) isn't settled: it comes out 4.77 eV above the valence-band top and 0.18 eV below the conduction-band bottom, but would move towards the trapped electron's level by as much as that one is too deep. The crossing (+1/−1) doesn't depend on that, and lies 4.15 eV above the valence-band top. A missing state could only deepen the donor level.", "At a charge of +1, it has 5 O at 2.01 to 2.26 Å, and one O atom has moved 0.8 Å off its site. At a charge of −1, it has 3 O at 1.93 to 2.01 Å, and one O atom has moved 1.3 Å away from it. At a charge of 0 the defect has the trapped electron. 44% of its orbital is on one Se, with 48% in all on three O nearby. The Se's 3 bonds to O, of 1.70 to 1.74 Å, lengthen by between 0.04 and 0.17 Å. At one O, the angle between its two bonds closes from 139° to 122°.", "Formation energy, not settled: 0.71 eV with the Fermi level in mid-gap (−1.76 eV at the valence-band top and 1.59 eV at the conduction-band bottom), under the conditions of growth that favour the defect most, with a chemical potential, counted from the element at 0 K, of −3.36 eV for Li, in equilibrium with elemental Se, solid SnO₂ from the Materials Project and solid Li₂SeO₃ (structure by analogy). Where the energy is below zero, the defect would form until it had moved the Fermi level.", "At a charge of 0 the defect can capture a hole from the valence-band top, which frees 3.54 eV. Its luminescence isn't settled, since its levels aren't, so these numbers are only for information. The atoms then move, by 6.2 amu^½ Å in mass-weighted distance, and give 2.31 eV to phonons, so the emission peaks at 1.22 eV. Of that relaxation, 0.37 eV is the correction for the cell's size, mostly for the ions' polarisation beyond it. The motion and its forces are only those within the cell. By the forces that set off that motion, the phonons' mean energy is 45 meV, and so the Huang–Rhys factor is 51. That makes the band 0.76 eV wide at half its height in the cold, and 0.91 eV at 300 K. The two states' parabolas cross 0.16 eV up, which is the classical barrier to capture without light. Any error in HSE06's gap passes into these energies.", "At a charge of −1 at least one starting structure didn't settle, or rearranged the whole cell, and is left out. At a charge of −1 the defect has more electrons than its kind usually holds. The extra electrons may be trapped on the host's atoms beside it, and no run shows whether they would be lower if trapped far away.", "These further numbers aren't settled. Another state at a charge of −1 isn't counted, since the whole cell rearranged. If it is counted, then by r²SCAN's own states, at +1 and −1, without the trapped one, (+1/−1) lies 1.17 eV below the conduction-band bottom.", "Another form of this crystal is 3 meV per atom lower, so this one may be unstable to a distortion that this supercell can't hold."]}, "run_times": {"this_property": ["Our DFT code, r²SCAN single point (18 atoms, 40 k-points): 13 s on 4 vCPUs (AMD EPYC).", "Our DFT code, HSE06 single point with band energies (18 atoms, 24 k-points, bands at 2 k-points): 61 s on 16 vCPUs (AMD EPYC).", "Our DFT code, r²SCAN single point with band energies (18 atoms, 72 k-points, bands at 4 k-points): 25 s on 4 vCPUs (AMD EPYC).", "Our DFT code, r²SCAN DFPT Γ-point phonons, permittivity and Born charges with their ground state (18 atoms, 40 k-points, further k-points of its own for the field's response): 45 s on 16 vCPUs (AMD EPYC).", "pydefect, finite-size charge corrections, 16 runs: 2 to 3 s each on 4 vCPUs (Intel Xeon), summing to 33 s.", "Its runs, timed or not, include those on the perfect crystal, and any on an element, but not those behind its hull of competing phases."]}}